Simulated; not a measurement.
{"formula": "Re2C", "space_group": "P6_3/mmc", "property": "relaxed structure and ground state", "method": {"name": "HSEsol", "program": "dft", "in_general": "The crystal is relaxed with density functional theory in a plane-wave PAW code, using HSEsol, a hybrid of PBEsol with a quarter of exact exchange at short range, with spin. DFT starts from a learned potential's guess (PET-MAD or PET-OMat) where that lies near the starting structure, and from the starting structure too where the guess goes far. A few collinear magnetic orders are tried wherever a moment survives, and the relaxation keeps the starting symmetry unless such an order lowers it. All this is at 0 K, for perfectly ordered crystals, without zero-point energy, spin–orbit coupling, a Hubbard U or long-range dispersion forces. Here r²SCAN relaxes each crystal first and searches its magnetic orders. HSEsol then relaxes it again on a coarser k-mesh, and its energy is corrected to the usual mesh by the change that r²SCAN shows between the two. In HSE06, where we tested it, that leaves an error of about 2 meV per atom in an insulator, and up to 20 in a metal. Where both functionals give a crystal no moments and a gap of over 0.15 eV, and r²SCAN shows that the coarser mesh displaces its structure, that is corrected in the same way.", "caveats": ["HSEsol keeps HSE06's screening length, which HSE06's authors chose partly by its agreement with 13 solids' measured band gaps."]}, "notes": ["HSEsol began from r²SCAN's result, and ran on a coarser k-mesh. Its energy is corrected to the usual mesh by the change that r²SCAN shows between the two, which in a metal leaves it uncertain by 5 to 20 meV per atom."], "structure": {"cell": {"a": 2.821, "c": 9.749}, "sites": [["Re", "4f", "1/3", "2/3", 0.6083], ["C", "2c", "1/3", "2/3", 0.25]], "relaxed_in": "HSEsol", "starting_structure": "a calculated one from the Materials Project", "before_relaxation": {"space_group": "P6_3/mmc", "cell": {"a": 2.856, "c": 9.863}, "sites": [["Re", "4f", "1/3", "2/3", 0.6083], ["C", "2c", "1/3", "2/3", 0.25]]}}, "values": {"volume_Å3_per_atom": 11.2, "density_g_per_cm3": 19.01, "formation_energy_eV_per_atom": -0.17, "band_gap_eV": 0.0, "magnetic_order": "none"}, "notes_on_the_results": {"notes": ["Relaxed Re₂C: space group P6_3/mmc, 6 atoms in the primitive cell, 11.20 Å³ per atom, 19.01 g/cm³", "Neighbours: Re has 3 C at 2.14 Å and 10 Re (3 at 2.67, 1 at 2.76 and 6 at 2.82 Å). C has 6 Re at 2.14 Å [CRe₆ trigonal prism].", "Formation energy: −0.170 eV per atom, from hcp Re (space group P6_3/mmc) and graphite (space group P6_3/mmc).", "Magnetism: no moments. No lower state with moments came from a search in r²SCAN, or from a start with high spins in HSEsol.", "r²SCAN had relaxed the crystal to 11.51 Å³ per atom.", "Band gap (HSEsol): none, so it is a metal."]}, "run_times": {"this_calculation": ["r²SCAN single point, 7 runs (6 atoms): from 3 s (243 k-points) to 11 s (576 k-points, spin-polarised, light settings) on 4 vCPUs, summing to 44 s.", "r²SCAN relaxation, 2 runs (6 atoms): 6 s (676 k-points, 6 steps) and 7 s (1,445 k-points, 4 steps) on 4 vCPUs.", "HSEsol single point, 3 runs (6 atoms, 243 k-points): from 22 s to 1.7 min (spin-polarised) on 16 vCPUs (Intel Xeon), summing to 3.3 min.", "HSEsol relaxation (6 atoms, 243 k-points, 6 steps): 2.1 min on 16 vCPUs (Intel Xeon).", "Together these used 90 vCPU-minutes."]}}